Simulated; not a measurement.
{"formula": "Cs4SrSn3Se9", "space_group": "R3", "property": "refractive index and optical absorption", "method": {"name": "r²SCAN+rVV10 by independent particles, moved to HSE06's gap, without excitons, local fields, phonons or spin–orbit coupling", "program": "dft", "known_error": "In our tests on 54 crystals with direct gaps over 1.2 eV, it missed the refractive index measured below the gap by 3% on average, while Abbe numbers were about a quarter too high, and absorption near the edge was often only half the measured."}, "notes": ["The onsets share the error of HSE06's gap. In our tests on 150 semiconductors to which it gave 1 to 4 eV, HSE06 missed the measured gap by 0.3 eV on average, and was up to about 1 eV too narrow in ionic ones.", "The remaining notes are on the crystal's structure and ground state.", "The gap in r²SCAN+rVV10 is typically 20 to 30% too narrow, by our tests."], "values": {"refractive_index_at_long_wavelengths": 2.27, "electronic_permittivity": 5.17, "refractive_index_at_589_nm": 2.46, "refractive_index_at_589_nm_by_polarisation": {"across c": 2.48, "along c": 2.42}, "birefringence_at_long_wavelengths": 0.042, "birefringence_at_589_nm": 0.061, "abbe_number": null, "onset_of_direct_absorption_at_1_per_μm_eV": 2.74, "onset_above_band_gap_eV": 0.11, "onset_of_direct_absorption_at_10_per_μm_eV": 2.96, "direct_absorption_at_589_nm_per_μm": 0, "efficiency_of_an_ideal_solar_cell_0.5_μm_thick_by_direct_absorption_percent": 8.3}, "structure": {"cell": {"a": 14.534, "c": 9.732}, "sites": [["Cs", "3a", 0, 0, 0], ["Cs", "9b", 0.0043, 0.5614, 0.3191], ["Sr", "3a", 0, 0, 0.4622], ["Sn", "9b", 0.0149, 0.4426, 0.9172], ["Se", "9b", 0.0268, 0.4331, 0.6545], ["Se", "9b", 0.0312, 0.8372, 0.2918], ["Se", "9b", 0.1719, 0.0545, 0.6874]], "relaxed_in": "r²SCAN+rVV10", "starting_structure": "a measured one from the Crystallography Open Database"}, "ground_state": {"method": "r²SCAN+rVV10", "program": "dft", "energy_above_hull_meV_per_atom": 0, "magnetic_order": "none"}, "notes_on_the_results": {"notes": ["Every transition is moved up by 0.52 eV, which makes the least direct gap 2.63 eV, as in HSE06. That is also its band gap.", "The transition across r²SCAN+rVV10's least direct gap, at Γ, is weak: its Kane energy 2|p|²/m is 0.92 eV, as a mean over polarisations (0.00 across c and 2.7 along c). The first transition at that point whose mean Kane energy is 1 eV or more lies 0.18 eV higher.", "Some polarisation reaches 1 per μm at 2.65 eV, and at 2.81 eV all of them do, a spread of 0.16 eV. By axis, it is first reached at 2.81 eV across c and 2.65 eV along c.", "Up to 10 eV, the mean ε₂, smoothed, has peaks of 4.5 at 3.4 eV, 7.6 at 5.3 eV and 6.9 at 6.6 eV.", "The mean index rises by 0.2203 from 656 to 486 nm, for an Abbe number of 6.6, which doesn't count, since the crystal absorbs at or near those wavelengths.", "Sunlight (AM1.5G) offers 4.7 mA/cm² above the band gap of 2.63 eV, of which a film 500 nm thick on a mirror, with no reflection at its front, absorbs 3.9. With only the radiative loss of a perfect absorber with that gap, a film's efficiency would be 8.3%."]}, "run_times": {"this_property": ["HSE06 single point with band energies (17 atoms, 3×3×3 k-mesh, bands at 4 k-points): 1.8 min on 16 vCPUs (AMD EPYC).", "r²SCAN+rVV10 single point with independent-particle optics, 2 runs (17 atoms, 28 k-points): 1.8 min (1 k-point for the optics, 40 empty bands) and 22 min (106 empty bands) on 4 vCPUs (AMD EPYC).", "Together these used 2.1 vCPU-hours."]}}